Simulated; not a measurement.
{"formula": "MgRhF6", "space_group": "C2/m", "property": "band gap", "method": {"name": "HSE06, without phonons or spin–orbit coupling", "program": "dft", "known_error": "In our one test on a magnet of a 4d or 5d metal HSE06's gap was about 2 eV wider than the measured one, and in 44 magnetic insulators of 3d metals it missed by 0.7 eV on average."}, "notes": ["An atomic sphere holds only a third to three quarters of a 4d or 5d ion's spin.", "Coordinates of k are in the reciprocal axes of the conventional cell.", "The remaining notes are on the crystal's structure and ground state.", "r²SCAN+rVV10 can choose the wrong magnetic order, or give one to a crystal that really has none."], "caution": "The crystal's structure or ground state is in some doubt; see the notes after the results.", "structure": {"cell": {"a": 4.914, "b": 8.176, "c": 4.915, "beta": 103.54}, "sites": [["Mg", "2a", 0, 0, 0], ["Rh", "2d", 0, 0.5, 0.5], ["F", "4i", 0.2491, 0, 0.7386], ["F", "8j", 0.2378, 0.3476, 0.7469]], "relaxed_in": "r²SCAN+rVV10", "starting_structure": "a calculated one from the Alexandria database"}, "values": {"band_gap_eV": 2.19, "gap_type": "direct", "valence_top_at": "zone-boundary point k = (0.5, 0.5, −0.5)", "conduction_bottom_at": "zone-boundary point k = (0.5, 0.5, −0.5)", "least_direct_gap_eV": 2.19, "sizes_of_the_largest_moments_within_atomic_spheres_μB": {"Rh": 0.61}}, "ground_state": {"method": "r²SCAN+rVV10", "program": "dft", "energy_above_hull_meV_per_atom": 47, "band_gap_eV": 0.48, "magnetic_order": "ferromagnetic", "kind_of_order_is_decided_in_this_method": false}, "notes_on_the_results": {"notes": ["Both edges belong to the minority spin.", "The remaining notes are on the crystal's structure and ground state.", "The crystal lies 47 meV per atom above another structure of this formula, one from the Materials Project in space group R-3.", "The magnetic order is undecided, since an order that lay near or below parallel spins in rougher runs has no final run on this structure.", "A distortion to a lower symmetry strains the crystal by up to 0.8% and shifts atoms by up to 0.01 Å, which is averaged out in the structure that is given.", "The ground state leaves out spin–orbit coupling, which is strong on Rh, and can change or remove the moments, and with them the order and any gap."]}, "run_times": {"this_property": ["HSE06 single point with band energies (8 atoms, 100 k-points, bands at 11 k-points, spin-polarised): 34 s on 16 vCPUs (AMD EPYC)."]}}